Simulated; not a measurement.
{"material": "amorphous Si₉₁B₉ oxynitride with 85% N", "family": "silicate glasses and oxynitrides", "design": {"base": "Si", "second": "B", "second_percent": 9, "third": null, "third_percent": 0, "fourth": null, "fourth_percent": 0, "nitrogen": 85}, "nominal_atomic_percent": {"B": 3.79, "N": 49.16, "O": 8.68, "Si": 38.37}, "method": "One cell of this glass, which learned potentials quenched from the melt and DFT then relaxed. One cell's values scatter about the glass's. Springs kept the hot anions from pairing. So fast a quench leaves more disorder than a real glass has, and the composition may really crystallise or unmix. VASP then calculated the cells in r²SCAN+rVV10 at one k-point, without spin. A cell counts as relaxed if no force is over 0.15 eV/Å. A learned potential proposes how the ions follow a strain or a field, and directions in which it slides are pinned. That can leave one cell's modulus a fifth too high. The moduli are Voigt's averages, an upper bound. Neighbours are counted within 1.32 times the cation's usual distance to its three nearest anions, and their means are over the cations. The mean bond length averages each kind of bond's median. The formation energy is from the elements' crystals and molecules, whose runs had their own cutoff and k-meshes, with no correction. The electrons' responses are plain r²SCAN's. The spectrum is of independent electrons on a finer mesh, with the empty bands raised by HSE06's shift. Tauc's line is fitted where α is 30,000 to 200,000 per cm, and no gap is given where it ends well below the cells' lowest transitions. The index is at 633 nm, from ε∞ in a finite field, with that spectrum's dispersion.", "check_against_measurements": {"summary": "Against measurements on dense films and bulk glasses of oxides and oxynitrides, this method's mean error, and its root-mean-square error in a change, were: density 1% low and 5% (45 cases); Young's modulus 18% low and 21% (29 cases); index 1% high and 3% (34 cases); dielectric constant κ 3% low and 37% (76 cases); Tauc gap 13% low and 23% (31 cases, and 1 with no value). Over amorphous materials of all sorts, they were 1% high and 2% for 50 bond lengths, and 1% high and 13% for 53 coordination numbers. No formation energy or thermal conductivity was compared.", "properties": {"density": {"bar": "met", "least_change_taken_as_resolved": "12%"}, "Young's modulus": {"bar": "missed, with an error in a change of 21% (23% among films), against a bar of 11% and 64% for predicting no change", "least_change_taken_as_resolved": "26%"}, "refractive index": {"bar": "missed, with an error in a change of 4.1% among films, against a bar of 3.5% and 19% for predicting no change", "least_change_taken_as_resolved": "7%"}, "dielectric constant κ": {"bar": "missed, with an error in a change of 37% (45% among films), against a bar of 15% and 90% for predicting no change", "least_change_taken_as_resolved": "45%"}, "Tauc gap": {"bar": "missed, with an error in a change of 23%, against a bar of 9% and 39% for predicting no change", "least_change_taken_as_resolved": "26%"}, "mean bond length": {"bar": "missed, with an error in a change of 2.7% among films, against a bar of 2% and 22% for predicting no change", "least_change_taken_as_resolved": "4%"}, "mean coordination number": {"bar": "missed, with an error in a change of 13% (15% among films), against a bar of 10% and 69% for predicting no change", "least_change_taken_as_resolved": "17%"}}}, "caution": "Some of these results are doubtful; see the notes after them.", "atoms_in_the_cell": {"B": 3, "N": 49, "O": 9, "Si": 39}, "density_g_per_cm3": 2.947, "youngs_modulus_gpa": 228.515, "mean_coordination": 3.976, "mean_bond_length_angstrom": 1.711, "formation_energy_ev_per_atom": -1.314, "bulk_modulus_gpa": 153.976, "shear_modulus_gpa": 91.213, "failures": [], "structure_from_the_learned_potential": {"cubic_cell_side_angstrom": 10.347, "positions_angstrom": {"B": [[9.668, 0.911, 9.077], [3.449, 0.583, 1.167], [9.067, 9.167, 10.052]], "N": [[8.801, 6.322, 7.171], [3.901, 4.166, 6.53], [4.902, 8.971, 6.082], [10.266, 4.676, 3.514], [10.011, 7.092, 4.608], [5.272, 4.014, 4.063], [1.779, 6.149, 3.235], [0.971, 3.976, 1.104], [6.819, 1.217, 1.585], [6.094, 9.424, 0.494], [10.301, 6.838, 1.589], [1.833, 5.301, 5.749], [9.79, 0.894, 5.249], [9.063, 1.435, 7.638], [1.076, 7.695, 8.707], [7.357, 5.583, 9.541], [4.082, 5.543, 2.048], [4.334, 9.331, 8.781], [0.088, 1.606, 10.316], [7.711, 3.556, 3.29], [9.399, 3.568, 5.67], [2.2, 10.246, 1.15], [3.367, 2.916, 2.503], [5.803, 8.882, 3.394], [6.053, 2.729, 6.759], [5.082, 6.761, 10.173], [7.511, 8.025, 5.426], [9.762, 8.92, 6.769], [1.48, 2.373, 6.559], [8.556, 3.368, 0.618], [2.355, 9.777, 6.86], [6.223, 1.243, 8.992], [3.894, 1.679, 5.159], [1.873, 0.87, 3.739], [5.924, 4.023, 1.21], [7.247, 0.049, 6.558], [4.144, 6.776, 4.63], [3.78, 1.763, 7.891], [3.372, 7.008, 7.35], [8.501, 0.066, 9.672], [2.375, 6.058, 10.214], [10.084, 5.449, 9.686], [4.161, 0.377, 2.436], [8.814, 7.84, 9.662], [6.599, 8.016, 8.161], [1.855, 4.669, 8.313], [9.87, 2.06, 2.826], [0.581, 0.079, 8.726], [0.404, 9.397, 3.119]], "O": [[8.525, 3.87, 8.103], [7.214, 4.951, 5.658], [3.353, 7.789, 1.854], [2.991, 8.884, 3.999], [10.249, 9.18, 0.48], [6.863, 6.254, 3.427], [4.997, 4.203, 9.087], [8.352, 8.342, 2.82], [4.008, 1.199, 0.1]], "Si": [[2.107, 9.737, 2.875], [3.695, 8.756, 7.276], [4.494, 8.52, 4.495], [5.563, 8.335, 9.57], [1.279, 4.719, 9.942], [6.8, 4.77, 4.089], [6.531, 8.833, 6.6], [9.295, 3.372, 3.862], [3.463, 5.946, 5.966], [4.76, 3.251, 7.832], [8.474, 4.677, 6.666], [10.121, 2.186, 6.356], [7.22, 2.97, 1.684], [5.74, 10.127, 2.097], [7.023, 0.484, 0.006], [0.761, 5.771, 4.522], [3.34, 6.606, 3.099], [2.078, 3.97, 6.805], [7.057, 1.486, 7.491], [0.914, 0.12, 0.07], [2.811, 1.17, 6.539], [3.693, 6.577, 0.776], [7.884, 6.936, 8.569], [4.579, 3.985, 2.399], [8.669, 4.504, 9.656], [8.952, 0.028, 6.456], [3.344, 1.629, 3.483], [9.089, 7.536, 5.969], [0.868, 9.128, 7.723], [2.215, 6.452, 8.518], [5.855, 5.144, 10.174], [10.278, 7.127, 10.187], [4.911, 3.044, 5.407], [0.195, 0.704, 3.698], [0.694, 5.347, 2.154], [4.537, 0.715, 9.012], [7.134, 7.836, 3.747], [10.095, 2.693, 1.19], [9.929, 7.92, 2.96]]}}, "structure_relaxed_by_dft": {"cubic_cell_side_angstrom": 10.333, "positions_angstrom": {"B": [[9.663, 0.91, 9.064], [3.45, 0.585, 1.164], [9.047, 9.148, 10.037]], "N": [[8.79, 6.307, 7.161], [3.89, 4.153, 6.518], [4.89, 8.967, 6.073], [10.24, 4.672, 3.521], [9.996, 7.094, 4.599], [5.255, 4.013, 4.052], [1.781, 6.124, 3.243], [0.977, 3.97, 1.117], [6.818, 1.216, 1.598], [6.086, 9.416, 0.494], [10.297, 6.828, 1.588], [1.819, 5.304, 5.763], [9.778, 0.884, 5.241], [9.049, 1.434, 7.626], [1.077, 7.678, 8.692], [7.343, 5.572, 9.527], [4.079, 5.544, 2.043], [4.326, 9.326, 8.771], [0.103, 1.604, 10.309], [7.692, 3.551, 3.284], [9.382, 3.555, 5.665], [2.212, 10.216, 1.137], [3.347, 2.915, 2.49], [5.791, 8.871, 3.388], [6.047, 2.735, 6.746], [5.077, 6.762, 10.154], [7.501, 8.024, 5.409], [9.738, 8.904, 6.772], [1.48, 2.362, 6.535], [8.55, 3.361, 0.62], [2.347, 9.755, 6.838], [6.216, 1.262, 8.986], [3.893, 1.676, 5.149], [1.872, 0.863, 3.728], [5.913, 4.017, 1.206], [7.227, 0.058, 6.558], [4.14, 6.762, 4.63], [3.772, 1.756, 7.877], [3.376, 6.999, 7.345], [8.492, 0.063, 9.661], [2.386, 6.046, 10.194], [10.071, 5.438, 9.684], [4.151, 0.373, 2.439], [8.788, 7.825, 9.652], [6.586, 8.003, 8.138], [1.853, 4.642, 8.311], [9.858, 2.059, 2.826], [0.588, 0.083, 8.707], [0.406, 9.383, 3.101]], "O": [[8.509, 3.857, 8.095], [7.207, 4.947, 5.645], [3.34, 7.789, 1.85], [2.977, 8.852, 3.994], [10.251, 9.147, 0.462], [6.855, 6.248, 3.408], [4.978, 4.208, 9.068], [8.337, 8.335, 2.802], [4.012, 1.207, 0.105]], "Si": [[2.114, 9.714, 2.86], [3.687, 8.745, 7.268], [4.484, 8.507, 4.492], [5.555, 8.33, 9.551], [1.28, 4.709, 9.939], [6.78, 4.767, 4.08], [6.518, 8.826, 6.585], [9.274, 3.365, 3.86], [3.456, 5.938, 5.965], [4.751, 3.239, 7.824], [8.465, 4.666, 6.656], [10.107, 2.178, 6.35], [7.21, 2.968, 1.683], [5.737, 10.116, 2.099], [7.02, 0.49, 0.011], [0.754, 5.766, 4.528], [3.333, 6.603, 3.101], [2.069, 3.957, 6.799], [7.052, 1.499, 7.484], [0.926, 0.114, 0.062], [2.812, 1.161, 6.517], [3.694, 6.577, 0.774], [7.869, 6.921, 8.554], [4.563, 3.981, 2.387], [8.656, 4.497, 9.646], [8.932, 0.023, 6.448], [3.34, 1.631, 3.479], [9.069, 7.526, 5.961], [0.869, 9.113, 7.706], [2.219, 6.435, 8.503], [5.842, 5.137, 10.158], [10.263, 7.127, 10.173], [4.9, 3.045, 5.395], [0.199, 0.699, 3.69], [0.69, 5.335, 2.161], [4.534, 0.723, 9.001], [7.122, 7.828, 3.735], [10.09, 2.692, 1.192], [9.914, 7.909, 2.947]]}}, "notes_on_the_results": {"known_limit": "Over the 6 cells of amorphous Si₉₁B₉ oxynitride with 85% N, 2 of the 23 B atoms have only two neighbours. The learned potential's fast quench often leaves such atoms, so boron's coordination here, and the properties that depend on it, needn't be a real glass's."}, "run_times": ["melt and quench on the learned potential PET-MAD-S 1.6 (with VASP's single points, to correct its pressure), 6 runs (97 to 102 atoms): 2,732 to 5,908 s each on 4 vCPUs (AMD EPYC, Intel Xeon).", "r²SCAN+rVV10 relaxation in VASP, 6 runs (97 to 102 atoms): 155 to 363 s each on 16 vCPUs (AMD EPYC, Intel Xeon).", "r²SCAN response to a field in VASP, 4 runs (97 to 102 atoms): 410 to 939 s each on 16 vCPUs (AMD EPYC, Intel Xeon).", "r²SCAN+rVV10 force constants in VASP, 4 runs (97 to 102 atoms): 540 to 729 s each on 16 vCPUs (AMD EPYC, Intel Xeon).", "r²SCAN+rVV10 elastic constants in VASP, 6 runs (97 to 102 atoms): 728 to 966 s each on 16 vCPUs (AMD EPYC).", "HSE06 levels in VASP, 4 runs (97 to 102 atoms): 94 to 132 s each on 16 vCPUs (AMD EPYC, Intel Xeon).", "r²SCAN optical spectrum in VASP, 4 runs (97 to 102 atoms): 319 to 517 s each on 16 vCPUs (AMD EPYC, Intel Xeon)."]}